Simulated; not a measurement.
{"formula": "MnPt2Cu", "space_group": "P4/mmm", "property": "optical response and colour of a metal", "method": {"name": "r²SCAN", "program": "dft", "known_error": "In our tests on 21 metals, its reflectance near 633 nm missed the measured one by 4 percentage points in the median, but by 19 to 28 in copper, TiN and AuAl₂, and in an earlier test by 38 in VN."}, "notes": ["The spectrum is that of independent particles, without local fields or spin–orbit coupling. The free electrons' damping isn't calculated, but taken as 0.1 eV. The transitions between bands are smeared by 0.1 eV, and their lifetimes, which would smooth peaks and dips, are left out.", "A reflectance is a flat surface's at normal incidence, and the colour is that of its mirror reflection in daylight. They and ε are means over polarisations. The film is free-standing and has that mean ε, and the sunlight is AM1.5G. The sphere is far smaller than the wavelength, and a value for a range is a mean over photon energy. The dip is the lowest clear local minimum from 390 to 750 nm, and its place is only rough.", "r²SCAN puts the filled d bands of Cu too high, so any transitions from them begin too low, in a true metal by some tenths of an eV. These are the figures of the magnetic order that is given, and can change much with that order. The plasma energy and colour can be far off if the moments are false.", "The lowest plasmon is taken as the first energy at which ε₁ rises through zero with an ε₂ under 2, or under 5 if that zero is sharp.", "The remaining notes are on the crystal's structure and ground state.", "r²SCAN can give a metal moments that are too large, or that the real one lacks, and can choose the wrong order."], "caution": "The crystal's structure or ground state is in some doubt; see the notes after the results.", "structure": {"cell": {"a": 3.932, "c": 3.646}, "sites": [["Mn", "1a", 0, 0, 0], ["Pt", "2e", 0, 0.5, 0.5], ["Cu", "1c", 0.5, 0.5, 0]], "relaxed_in": "r²SCAN", "starting_structure": "a calculated one from the Open Quantum Materials Database"}, "values": {"unscreened_plasma_energy_of_free_electrons_eV": 5.53, "polarisation_of_plasmon_and_onset": "across c", "lowest_plasmon_eV": null, "interband_onset_eV": null, "reflectance_percent": {"450 nm": 60, "550 nm": 56, "633 nm": 56, "650 nm": 56}, "permittivity_at_633_nm": {"ε1": -0.65, "ε2": 23}, "dip_in_reflectance": {"wavelength_nm": 580, "reflectance_percent": 56}, "interband_ε2": {"0.5 eV": 54, "0.75 eV": 40, "1 eV": 37, "1.25 eV": 30, "1.5 eV": 25, "2 eV": 22, "3 eV": 16, "5 eV": 5.7}, "plasmonic_quality_−ε1/ε2_at_633_nm": 0.03, "colour_CIELAB": {"L*": 80, "a*": 1, "b*": -3, "C*": 3}, "sunlight_absorbed_by_an_opaque_piece_percent": 37, "daylight_through_a_10_nm_film_percent": 19, "width_of_hyperbolic_range_eV": null, "absorption_of_a_small_sphere_in_water_um2_per_um3": {"400 to 700 nm": 13, "700 to 1350 nm": 5.0}, "mean_interband_ε2_from_800_to_2500_nm": 36}, "ground_state": {"method": "r²SCAN", "program": "dft", "energy_above_hull_meV_per_atom": 0, "magnetic_order": "antiferromagnetic"}, "notes_on_the_results": {"notes": ["The plasmon is given for light polarised across c, where the crystal conducts best. That polarisation's ε₁ first rises through zero at 1.83 eV, but with an ε₂ of 23 that is too damped to count as a plasmon. That polarisation has no plasmon up to 24 eV.", "For light polarised across c, the ε₂ of the transitions between bands is already over 1 at 0.3 eV, the lowest energy that is looked at, so no onset is given.", "At 633 nm, by axis, ε is 0.94 + 23i across c and −3.8 + 22i along c. Depending on the polarisation, the reflectance runs from 53 to 59%, a contrast of 6 points.", "The absorption of a small sphere of it in water has no strong, clear peak between 0.5 and 5 eV, but rises to 91 μm² per μm³ by 5 eV. The sphere's plasmon needs ε₁ near −3.5 and a small ε₂.", "From 1.77 eV to 2.54 eV, ε₁ is negative for one polarisation and positive for another, and that is the widest of several such stretches. But to count as hyperbolic it has to be larger in size than ε₂ in both, and no such range is 0.05 eV wide. Within that stretch it comes nearest at 2.20 eV, where ε is 1.1 + 24i across c and −3.3 + 19i along c.", "The order of its spins splits polarisations that the structure makes alike, so its contrast between polarisations and any hyperbolic range may owe something to that order, and aren't given as values.", "The remaining notes are on the crystal's structure and ground state.", "Learned potentials relaxed some other structures of this formula and put them higher, and DFT didn't calculate them, so one may still be lower."]}, "run_times": {"this_property": ["r²SCAN single point with independent-particle optics (8 atoms, 770 k-points, 385-point k-mesh for the optics, 137 bands, k·p interpolation between the k-points, spin-polarised): 85 s on 16 vCPUs (AMD EPYC)."]}}